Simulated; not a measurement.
{"formula": "EuCu5In", "space_group": "R-3m", "property": "Bader charges", "method": {"name": "r²SCAN, with Bader's analysis of the density", "program": "our DFT code", "known_error": "In our tests on over 100 crystals, our DFT code's and VASP's mean charges of an element differed by 0.01 e in the median, and by about 0.3 e at most, in perchlorates, where our DFT code's match a calculation with all the electrons."}, "notes": ["Sites are numbered by element in the order of the structure's list, and are given only where an element's atoms differ by 0.05 e or more.", "A Bader charge is not an oxidation state: in a salt it's usually smaller, and in an alloy it also counts how the atoms share the space.", "Our own script averages the atoms' charges, and gives any maximum of the density on a bond between two like atoms of a non-metal or metalloid to those atoms.", "The remaining notes are on the crystal's structure and ground state.", "r²SCAN puts Eu's filled 4f levels too high, which narrows the gap of a compound of divalent Eu or closes it, and its volume can be 5% too small. It also binds trivalent Eu too weakly, by about 0.6 eV for each Eu atom beyond its usual error, in our test against measurement.", "r²SCAN can choose the wrong magnetic order in a metal."], "caution": "Some of these results are doubtful; see the notes after them.", "structure": {"cell": {"a": 5.042, "c": 30.181}, "sites": [["Eu", "3a", 0, 0, 0], ["Eu", "3b", 0, 0, 0.5], ["Cu", "6c", 0, 0, 0.1659], ["Cu", "6c", 0, 0, 0.3012], ["Cu", "18h", 0.1664, 0.8336, 0.901], ["In", "6c", 0, 0, 0.3892]], "relaxed_in": "r²SCAN", "starting_structure": "a measured one from the Crystallography Open Database"}, "values": {"mean_charges_e": null}, "ground_state": {"method": "r²SCAN", "program": "our DFT code", "energy_above_hull_meV_per_atom": 6, "magnetic_order": "antiferromagnetic"}, "notes_on_the_results": {"notes": ["A run for this analysis departs from the ground state's: a moment differs by 13.48 μB. So one of the two isn't converged, or they are in different states. For that reason its figures, which follow, don't count as the crystal's values.", "Bader charges, in e, as each element's mean: Eu +1.30, Cu −0.27 and In +0.05.", "Where an element's atoms differ, their charges by site are: Cu1 −0.26, Cu2 −0.38 and Cu3 −0.24.", "The atoms' regions have mean volumes, in Å³, of: Eu 18.2, Cu 14.4 and In 20.7."]}, "run_times": {"this_property": ["Our DFT code, r²SCAN single point with Bader charges, with its SCF unconverged (56 atoms, 100 k-points, spin-polarised): 89 min on 16 vCPUs (AMD EPYC).", "Our DFT code, r²SCAN single point with Bader charges (56 atoms, 100 k-points, spin-polarised): 68 min on 32 vCPUs (Intel Xeon).", "Together these used 60 vCPU-hours."]}}